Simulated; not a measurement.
{"formula": "MnP2O7", "space_group": "P2_1/c", "property": "orbital make-up of the electronic states", "method": {"name": "r²SCAN+U (U = 1.7 eV on Mn), with Löwdin's projections of the states", "program": "our DFT code", "known_error": "In our tests on eleven compounds of Cr to Ni, VASP's U, which acts on other orbitals than our DFT code's, gave the d states 1 to 9 points more of the valence edge, in one made the lowest empty state another band's, and moved the d states' centre up by up to 0.4 eV and the anion's p down by up to 0.6 in the five where those were compared, while another choice of orbitals often changes a share by 10 to 60% of itself."}, "notes": ["Our DFT code projects the states on free atoms' orbitals, made orthogonal by Löwdin's method, and our own script averages over energy, so counts and shares are approximate.", "A shell's centre is the mean energy of the middle 80% of its filled states, over all its element's atoms, and its marks are the means around their 10% and 90% points. Its count includes its share of the bonds, so a formally empty shell has one too.", "What a shell has below the lowest energy that is counted, as in the 2s bands of N, O and F, is left out, so its count can be short.", "Energies are from the valence-band top, and states are counted down to −12 eV. A shell may have gaps between its marks, so its centre is a mean and needn't be a level. Weight in a distant band can pull a mark far out, and the centre too.", "The U lowers the filled states of the shell that it acts on and raises the empty ones, so these figures depend on its size.", "The shares of the highest filled and the lowest empty state are means over any states that are degenerate with them. Those within 0.3 eV can differ, since a flatter band nearby can outweigh that state.", "The rest of the states lies in shells that aren't named, such as most elements' outer s, or in no orbital, as between the atoms. Most metals' empty p shells aren't projected on, so their neighbours' counts and shares take in part of that weight.", "The remaining notes are on the crystal's structure and ground state.", "In our tests on oxides, the gap in r²SCAN with a U missed measured ones by 0.5 eV on average, and was about as often too wide as too narrow.", "r²SCAN+U can choose the wrong magnetic order, or give one to a crystal that really has none."], "caution": "The crystal's structure or ground state is in some doubt; see the notes after the results.", "values": {"filled_shells": {"Mn 3d": {"electrons_per_atom": 4.7, "centre_eV": -4.17, "lower_mark_eV": -6.6, "upper_mark_eV": -1.2}, "P 3p": {"electrons_per_atom": 1.1, "centre_eV": -5.4, "lower_mark_eV": -8.6, "upper_mark_eV": -2.1}, "O 2p": {"electrons_per_atom": 5.0, "centre_eV": -3.02, "lower_mark_eV": -7.0, "upper_mark_eV": -0.6}}, "shares_within_0.3_eV_of_the_valence_band_top_percent": {"O 2p": 95, "Mn 3d": 3, "the rest": 1}, "shares_within_0.3_eV_of_the_conduction_band_bottom_percent": {"Mn 3d": 57, "O 2p": 28, "P 3p": 3, "the rest": 12}, "shares_of_the_highest_filled_state_percent": {"O 2p": 99, "the rest": 1}, "shares_of_the_lowest_empty_state_percent": {"Mn 3d": 60, "O 2p": 25, "P 3p": 3, "the rest": 12}}, "structure": {"cell": {"a": 7.035, "b": 7.678, "c": 9.307, "beta": 113.28}, "sites": [["Mn", "2a", 0, 0, 0], ["Mn", "2d", 0.5, 0, 0.5], ["P", "4e", 0.0674, 0.1751, 0.3188], ["P", "4e", 0.3454, 0.746, 0.2074], ["O", "4e", 0.0619, 0.1782, 0.1536], ["O", "4e", 0.11, 0.1408, 0.8852], ["O", "4e", 0.1559, 0.6215, 0.1898], ["O", "4e", 0.21, 0.0362, 0.4233], ["O", "4e", 0.2629, 0.599, 0.5992], ["O", "4e", 0.4546, 0.7046, 0.8787], ["O", "4e", 0.4935, 0.6355, 0.1647]], "relaxed_in": "r²SCAN+U (U = 1.7 eV on Mn)", "starting_structure": "a calculated one from the Materials Project"}, "ground_state": {"method": "r²SCAN+U", "program": "our DFT code", "energy_above_hull_meV_per_atom": 0, "magnetic_order": "ferrimagnetic"}, "notes_on_the_results": {"notes": ["The remaining notes are on the crystal's structure and ground state.", "Its opposed Mn moments are equal, as in an antiferromagnet, and it counts as ferrimagnetic only because no symmetry relates their sites.", "In rougher runs, whose k-points may differ, another magnetic order lies only 0.8 meV per Mn above the one that is given, and has a gap in r²SCAN+U that is about 0.4 eV wider."]}, "run_times": {"this_property": ["Our DFT code, r²SCAN+U single point with density of states (40 atoms, 48 k-points, 504-point k-mesh for the density of states, spin-polarised): 14 min on 16 vCPUs (AMD EPYC)."]}}